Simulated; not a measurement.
{"formula": "Sr3SnO", "space_group": "Pm-3m", "property": "electric field gradients and quadrupole couplings", "method": {"name": "r²SCAN+rVV10", "program": "dft", "known_error": "In our tests on 74 crystals, 83 quadrupole couplings of various elements lay typically 10% from the measured ones, and within 25% four times in five, though small ones can be far off."}, "notes": ["The gradients are for atoms at rest. Vzz is the tensor's principal value of largest size. A coupling is the size of eQVzz/h, for the isotope's tabulated quadrupole moment Q (Stone, IAEA, INDC(NDS)-0833, 2021).", "Spin–orbit coupling is left out, which can move the gradients at and beside Sn. In our tests it moved some heavy elements' by next to nothing, and Bi's in Bi₂Se₃ by over half."], "caution": "The crystal's structure or ground state is in some doubt; see the notes after the results.", "values": {"sites": {"Sr": {"Vzz_1e21_V_per_m2": -6.77, "asymmetry": 0.0, "Vzz_axis": "along ⟨100⟩ (towards a neighbouring O)", "isotope": "87Sr", "quadrupole_coupling_size_MHz": 50.0, "highest_NQR_line_MHz": 8.33}, "Sn": {"Vzz_1e21_V_per_m2": 0.0}, "O": {"Vzz_1e21_V_per_m2": 0.0}}}, "structure": {"cell": {"a": 5.122}, "sites": [["Sr", "3c", 0, 0.5, 0.5], ["Sn", "1a", 0, 0, 0], ["O", "1b", 0.5, 0.5, 0.5]], "relaxed_in": "r²SCAN+rVV10", "starting_structure": "a calculated one from the Materials Project"}, "ground_state": {"method": "r²SCAN+rVV10", "program": "dft", "energy_above_hull_meV_per_atom": 0, "magnetic_order": "none"}, "notes_on_the_results": {"notes": ["The remaining notes are on the crystal's structure and ground state.", "The ground state's bands, in r²SCAN+rVV10, touch or overlap only slightly, and that functional can close a real gap."]}, "run_times": {"this_property": ["r²SCAN+rVV10 single point with electric field gradients, 2 runs (5 atoms): 13 s (3,456 k-points) and 14 s (1,372 k-points) on 4 vCPUs (AMD EPYC)."]}}